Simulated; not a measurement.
{"formula": "BaCoZn2Ga", "space_group": "P4/mmm", "property": "optical response and colour of a metal", "method": {"name": "r²SCAN", "program": "dft", "known_error": "In our tests on 21 metals, its reflectance near 633 nm missed the measured one by 4 percentage points in the median, but by 19 to 28 in copper, TiN and AuAl₂, and in an earlier test by 38 in VN."}, "notes": ["The spectrum is that of independent particles, without local fields or spin–orbit coupling. The free electrons' damping isn't calculated, but taken as 0.1 eV. The transitions between bands are smeared by 0.1 eV, and their lifetimes, which would smooth peaks and dips, are left out.", "A reflectance is a flat surface's at normal incidence, and the colour is that of its mirror reflection in daylight. They and ε are means over polarisations. The film is free-standing and has that mean ε, and the sunlight is AM1.5G. The sphere is far smaller than the wavelength, and a value for a range is a mean over photon energy.", "These are the figures of the magnetic order that is given, and can change much with that order. The plasma energy and colour can be far off if the moments are false.", "The lowest plasmon is taken as the first energy at which ε₁ rises through zero with an ε₂ under 2, or under 5 if that zero is sharp. The strongest peak of energy loss can lie far higher. Over 8 eV ε₁ often grazes zero, so the plasmon can be many eV wide, and another zero could have counted. Its energy hasn't been tested against measurement.", "The remaining notes are on the crystal's structure and ground state.", "r²SCAN puts the magnetic metals Cr, Fe and Co too low in energy beside many of their compounds, so one that has been made can seem unstable, most of all where that element is among its competing phases."], "caution": "The crystal's structure or ground state is in some doubt; see the notes after the results.", "structure": {"cell": {"a": 4.771, "c": 4.61}, "sites": [["Ba", "1a", 0, 0, 0], ["Co", "1d", 0.5, 0.5, 0.5], ["Zn", "2e", 0, 0.5, 0.5], ["Ga", "1c", 0.5, 0.5, 0]], "relaxed_in": "r²SCAN", "starting_structure": "a calculated one from the Alexandria database"}, "values": {"unscreened_plasma_energy_of_free_electrons_eV": 1.91, "least_unscreened_plasma_energy_over_polarisations_eV": 1.83, "polarisation_of_plasmon_and_onset": "along c", "lowest_plasmon_eV": 12.05, "interband_onset_eV": null, "reflectance_percent": {"450 nm": 52, "550 nm": 51, "633 nm": 50, "650 nm": 50}, "permittivity_at_633_nm": {"ε1": 10, "ε2": 21}, "interband_ε2": {"0.5 eV": 11, "0.75 eV": 6.4, "1 eV": 14, "1.25 eV": 17, "1.5 eV": 17, "2 eV": 21, "3 eV": 15, "5 eV": 7.0}, "colour_CIELAB": {"L*": 76, "a*": -1, "b*": -1, "C*": 1}, "sunlight_absorbed_by_an_opaque_piece_percent": 52, "daylight_through_a_10_nm_film_percent": 21, "width_of_hyperbolic_range_eV": 0.0, "absorption_of_a_small_sphere_in_water_um2_per_um3": {"400 to 700 nm": 12, "700 to 1350 nm": 3.6}, "mean_interband_ε2_from_800_to_2500_nm": 13}, "ground_state": {"method": "r²SCAN", "program": "dft", "energy_above_hull_meV_per_atom": 95, "magnetic_order": "antiferromagnetic"}, "notes_on_the_results": {"notes": ["The free electrons' plasma energy is 1.91 eV (1.8 across c and 2.1 along c). The plasmon is given for light polarised along c, where the crystal conducts best. That polarisation's ε₁ first rises through zero at 0.56 eV, but with an ε₂ of 13 that is too damped to count as a plasmon. The lowest zero that is sharp, or has little loss, is the plasmon at 12.05 eV.", "Up to 8 eV, the mean ε₂ of the transitions between bands has a local peak of 22 at 2.2 eV. For light polarised along c, the ε₂ of the transitions between bands is already over 1 at 0.3 eV, the lowest energy that is looked at, so no onset is given. A clear window, in which it stays under 1 just above the plasmon, is looked for only where the plasmon lies under 5 eV.", "The absorption of a small sphere of it in water has no strong, clear peak between 0.5 and 5 eV, but rises to 72 μm² per μm³ by 5 eV. The sphere's plasmon needs ε₁ near −3.5 and a small ε₂.", "From 2.31 eV to 2.65 eV, ε₁ is negative for one polarisation and positive for another, and that is the widest of several such stretches. But to count as hyperbolic it has to be larger in size than ε₂ in both, and no such range is 0.05 eV wide. Within that stretch it comes nearest at 2.52 eV, where ε is 6.1 + 19i across c and −1.8 + 19i along c.", "The remaining notes are on the crystal's structure and ground state.", "Only some starts reach its moments, and DFT often gives such a metal moments that the real one lacks, so this one's may not be real."]}, "run_times": {"this_property": ["r²SCAN single point with independent-particle optics (10 atoms, 432 k-points, 145 bands, k·p interpolation between the k-points, spin-polarised): 74 s on 16 vCPUs (AMD EPYC)."]}}